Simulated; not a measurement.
{"formula": "SrF2", "space_group": "Pnma", "property": "elastic stiffness", "method": {"name": "r²SCAN, from the stresses under strains of about 1% with the atoms relaxed, at 0 K", "program": "dft", "known_error": "In our tests of r²SCAN on semiconductors and insulators without moments, the bulk modulus was typically 6% from the measured one (167 crystals), and the shear modulus 4%, mostly too high (57)."}, "notes": ["The constants are the independent ones, in Voigt's notation, with x along a and y in the plane of a and b.", "The first three moduli are a polycrystal's, as Hill's means of Reuss's and Voigt's bounds, and they give the sound speeds and the Debye temperature. The hydrostatic bulk modulus is a single crystal's, in the limit of zero pressure. The minimum conductivity is Cahill's estimate of what vibrations alone would carry in the same solid fully disordered, at high temperature, and isn't the crystal's.", "An elastically stable crystal can still have unstable vibrations.", "The remaining notes are on the crystal's structure and ground state.", "A crystal with this formula and space group has been made, but this one began from another, predicted structure, and needn't have the same arrangement of atoms.", "The gap of a halide in r²SCAN is typically 25 to 35% too narrow, by our tests."], "values": {"bulk_modulus_GPa": 73.9, "shear_modulus_GPa": 29.5, "young_modulus_GPa": 78.2, "poisson_ratio": 0.32, "elastically_stable": true, "elastic_constants_GPa": {"C11": 118, "C12": 43.1, "C13": 51.7, "C22": 114, "C23": 54.4, "C33": 140, "C44": 13.2, "C55": 36.1, "C66": 36.7}, "density_g_per_cm3": 4.74, "hydrostatic_bulk_modulus_GPa": 73.3, "bulk_modulus_bounds_GPa": [73.3, 74.5], "shear_modulus_bounds_GPa": [27.0, 32.0], "universal_anisotropy_index": 0.95, "bulk_over_shear_modulus": 2.5, "young_moduli_along_x_y_z_GPa": [93.2, 87.3, 104], "linear_compressibilities_along_x_y_z_per_TPa": [5.14, 5.32, 3.18], "longitudinal_sound_speed_km_per_s": 4.89, "transverse_sound_speed_km_per_s": 2.5, "mean_sound_speed_km_per_s": 2.8, "debye_temperature_K": 340, "minimum_lattice_thermal_conductivity_W_per_m_K": 0.92}, "measured": ["Measured on SrF2 (Fm-3m): Debye temperature 380 K (from elastic constants, ultrasonic elastic constants at low temperature).", "Measured on SrF2 (fluorite, Fm-3m): Debye temperature 382 K (low-temperature limit).", "Measured on SrF2 (cubic, Fm-3m): Debye temperature 378 K (single crystal).", "Measured on SrF2 (cubic, Fm-3m): Poisson's ratio 0.29 (polycrystal, 293 K).", "Measured on SrF2 (cubic, Fm-3m): Poisson's ratio 0.29 (293 K, polycrystal average from single-crystal data).", "Measured on SrF2 (Fm-3m): Poisson's ratio 0.287 (300 K, Hill average of single-crystal elastic constants).", "Measured on SrF2 (Fm-3m): Young's modulus 85 GPa (single crystal).", "Measured on SrF2 (Fm-3m): Young's modulus 90 GPa.", "Measured on SrF2 (cubic, Fm-3m): Young's modulus 90 GPa (polycrystal, 293 K).", "Measured: bulk modulus 74 GPa (powder, diamond-anvil X-ray diffraction).", "Measured on SrF2 (fluorite, Fm-3m): density 4.24 g/cm³.", "Measured on SrF2 (Fm-3m): density 4.24 g/cm³ (293 K).", "Measured on SrF2 (Fm-3m): density 4.28 g/cm³ (single crystal).", "Measured on SrF2 (Fm-3m): longitudinal speed of sound 5.228 km/s (260 K, Hill average of single-crystal elastic constants).", "Measured on SrF2 (fluorite, Fm-3m): longitudinal speed of sound 5.208 km/s (300 K, Hill average of single-crystal constants, ultrasonic pulse).", "Measured on SrF2 (fluorite, Fm-3m): longitudinal speed of sound 5.249 km/s (298 K, Hill average of single-crystal constants, ultrasonic pulse).", "Measured on SrF2 (cubic, Fm-3m): shear modulus 35 GPa (polycrystal, 293 K).", "Measured on SrF2 (fluorite, Fm-3m): shear modulus 34.6 GPa (300 K, Hill average of single-crystal constants, ultrasonic pulse).", "Measured on SrF2 (Fm-3m): shear modulus 35 GPa (298 K, ultrasonic pulse superposition).", "Measured on SrF2 (fluorite, Fm-3m): transverse speed of sound 2.84 km/s (polycrystal).", "Measured on SrF2 (fluorite, Fm-3m): transverse speed of sound 2.844 km/s (300 K, Hill average of single-crystal constants, ultrasonic pulse).", "Measured on SrF2 (fluorite, Fm-3m): transverse speed of sound 2.92 km/s."], "structure": {"cell": {"a": 6.282, "b": 3.779, "c": 7.42}, "sites": [["Sr", "4c", 0.2482, 0.25, 0.1144], ["F", "4c", 0.357, 0.25, 0.4286], ["F", "4c", 0.474, 0.25, 0.832]], "relaxed_in": "r²SCAN", "starting_structure": "a calculated one from the Materials Project"}, "ground_state": {"method": "r²SCAN", "program": "dft", "energy_above_hull_meV_per_atom": 27, "magnetic_order": "none"}, "notes_on_the_results": {"notes": ["The remaining notes are on the crystal's structure and ground state.", "The crystal lies 27 meV per atom above another structure of this formula, a measured one (COD 9009043) in space group Fm-3m."]}, "run_times": {"this_property": ["r²SCAN relaxation in a fixed cell for the elastic constants, 6 runs (12 atoms, 108 k-points): from 6 s (3 steps) to 20 s (4 steps) on 16 vCPUs, summing to 65 s.", "r²SCAN relaxation in a fixed cell for the elastic constants (12 atoms, 108 k-points, 2 steps): 16 s on 4 vCPUs (Intel Xeon).", "Together these used 18 vCPU-minutes."]}}